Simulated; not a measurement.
{"formula": "EuS", "space_group": "Fm-3m", "property": "relaxed structure and ground state", "method": {"name": "PBE", "program": "dft", "in_general": "The crystal is relaxed with density functional theory in a plane-wave PAW code, using PBE, a GGA functional, with spin. DFT starts from a learned potential's guess (PET-MAD or PET-OMat) where that lies near the starting structure, and from the starting structure too where the guess goes far. A few collinear magnetic orders are tried wherever a moment survives, and the relaxation keeps the starting symmetry unless such an order lowers it. All this is at 0 K, for perfectly ordered crystals, without zero-point energy, spin–orbit coupling, a Hubbard U or long-range dispersion forces.", "caveats": ["The ground state's runs didn't search the filling of the open d or f shell, so a state of lower energy, perhaps with a gap, may have been missed."]}, "values": {"volume_Å3_per_atom": 25.03, "density_g_per_cm3": 6.1, "formation_energy_eV_per_atom": -2.181, "band_gap_eV": 0.0, "magnetic_order": "ferromagnetic", "net_spin_moment_μB_per_formula_unit": 6.97, "largest_atomic_spin_moment_μB": 6.72}, "structure": {"cell": {"a": 5.85}, "sites": [["Eu", "4a", 0, 0, 0], ["S", "4b", 0.5, 0.5, 0.5]], "relaxed_in": "PBE", "starting_structure": "a measured one from the Crystallography Open Database", "before_relaxation": {"space_group": "Fm-3m", "cell": {"a": 5.969}, "sites": [["Eu", "4a", 0, 0, 0], ["S", "4b", 0.5, 0.5, 0.5]]}}, "measured": ["Measured at an unlisted temperature: a = 5.969 Å (Nowacki, Zeitschrift für Kristallographie, 1938; COD 8104348). Cells that old were often given in kX units, and so may be 0.2% too short. The relaxed volume is 5.9% smaller."], "notes_on_the_results": {"notes": ["Relaxed EuS: space group Fm-3m, 2 atoms in the primitive cell, 25.03 Å³ per atom, 6.10 g/cm³", "Neighbours: Eu has 6 S at 2.93 Å [EuS₆ octahedron]. S has 6 Eu at 2.93 Å.", "Formation energy: −2.181 eV per atom, from bcc Eu (space group Im-3m, antiferromagnetic in PBE) and orthorhombic S₈ (space group Fddd).", "Magnetism: ferromagnetic, with a net moment of 6.97 μB per formula unit (μ₀M = 1.622 T). The pairs that S bridges at over 140° are Eu–S–Eu at 5.85 Å (180°). The moments within atomic spheres, whose radii are about 0.4 of each atom's shortest bond and so grow with it, are Eu 6.72, S −0.06 μB.", "This is the lowest state found from five collinear starts. On the structure relaxed from parallel spins, rougher runs with fewer k-points give the states these energies in meV per Eu, by the share of Eu–Eu pairs that are opposed: parallel, 0; 1/4 at 4.14 Å and half at 5.85 Å, +13.3; 2/3 at 4.14 Å and none at 5.85 Å, +25; half at 4.14 Å and all at 5.85 Å, +32. With each relaxed and with the full k-points, the best other state of short period lies 25 meV per Eu higher. An order that turns over less often, as with two layers up and two down, or unevenly, as with one spin in four, lies closer to parallel spins, at +13.5 meV per Eu with the full k-points, but isn't counted as the best other state. The list leaves out further states, from +33 up.", "Band gap (PBE): none, as the valence and conduction bands overlap, by at least 0.35 eV. The density of states at the Fermi level, averaged over about 0.1 eV, is 0.51 per eV per atom. Its spin polarisation is 81%, in favour of the majority spin. It isn't a half-metal: the minority spin has a gap of 2.35 eV, but the Fermi level lies 0.25 eV above it. But PBE puts europium's filled 4f states too high, which often closes a gap, and makes what is said of the two spins unreliable. The electrons here nearly fill whole bands, so the real crystal may well be a semiconductor."], "on_the_method": {"caveats": ["The density of states at the Fermi level, averaged over about 0.1 eV, is 0.51 per eV per atom. Its spin polarisation is 81%, in favour of the majority spin. It isn't a half-metal: the minority spin has a gap of 2.35 eV, but the Fermi level lies 0.25 eV above it. But PBE puts europium's filled 4f states too high, which often closes a gap, and makes what is said of the two spins unreliable."]}}, "run_times": {"this_calculation": ["PBE single point, 7 runs (spin-polarised): from 1 s (2 atoms, 6×6×6 k-mesh) to 38 s (8 atoms, 432 k-points, light settings) on 4 vCPUs (Intel Xeon), summing to 69 s.", "PBE single point (8 atoms, 1,024 k-points, spin-polarised): 12 s on 16 vCPUs (Intel Xeon).", "PBE relaxation, 2 runs (2 atoms, spin-polarised, 4 steps): 10 s (12×12×12 k-mesh) and 19 s (16×16×16 k-mesh) on 4 vCPUs (Intel Xeon).", "PBE relaxation (4 atoms, 2,048 k-points, spin-polarised, 4 steps): 81 s on 16 vCPUs (Intel Xeon).", "PBE single point with band energies, 2 runs (2 atoms, 16×16×16 k-mesh, spin-polarised): 20 s (bands at 5 k-points) and 23 s (bands at 145 k-points) on 4 vCPUs (Intel Xeon).", "Together these used 34 vCPU-minutes."]}}